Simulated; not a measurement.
{"title": "Si₂H₆(g) → SiH₃* + SiH₃*, at the two atoms of one dimer (bare Si and bare Si) on otherwise H-covered Si(001)-2×1, with one P atom in the nearest like top site that isn't bonded to the site", "sort": "dissociative adsorption", "process": "epitaxy on Si from the vapour, or its doping, pretreatment or contamination", "equation": "Si₂H₆(g) → SiH₃* + SiH₃*", "surface": "H-covered Si(001)-2×1, with one P atom in the nearest like top site that isn't bonded to the site: rows of dimers, eight to a cell. Each dangling bond bears H, except on P and at the reacting site. The site is the two atoms of one dimer (Si and Si), which are bare. What it costs to uncover a site isn't counted. In the equation, * marks a group on the surface.", "molecules": ["disilane"], "series": [{"series": "dissociative adsorption, as a guest atom changes (reaction: Si₂H₆(g) → SiH₃* + SiH₃*; crystal: Si; face: (001)-2×1; cover of the other sites: H; at the two atoms of one dimer (bare Si and bare Si))", "what_changes": "a guest atom", "here": "with one P atom in the nearest like top site that isn't bonded to the site"}, {"series": "dissociative adsorption, as the reaction changes (crystal: Si; face: (001)-2×1; cover of the other sites: H; a guest atom: with one P atom in the nearest like top site that isn't bonded to the site; at the two atoms of one dimer (bare Si and bare Si))", "what_changes": "the reaction", "here": "Si₂H₆(g) → SiH₃* + SiH₃*"}], "method": {"slab": "The slab has 7 atomic layers, and was built at the bulk's r²SCAN+rVV10 lattice constants. Its lowest two layers are held, as is the underside's ending of H. The top's reconstruction and cover were chosen, and weren't tested against others. For this record DFT relaxed all but the 64 held atoms of the slab's 157 (Si₁₁₁PH₄₅), in a periodic cell of 15.37 by 15.37 Å at 90° (2.36 nm²) that is 27.5 Å high.", "dft": "Plane-wave PAW DFT in our DFT code, with a cutoff of 510 eV (around which the plane waves fade out), the single k-point (0.25, 0.25), Gaussian smearing of 0.02 eV and a dipole correction. Each gas is one molecule in a box, at the same cutoff. Structures were converged on r²SCAN+rVV10's own forces, to 0.03 eV/Å unless a doubt says otherwise, by our optimiser, in which a learned potential only chooses the next point. Each energy is then a single point with a search for lower electronic states, magnetic ones included. The values in HSE06-D3(BJ), rev-vdW-DF2 and RPBE are such single points on r²SCAN+rVV10's structures, and not those methods' own minima or saddles. RPBE has no dispersion term, so can put a state that dispersion binds, as it does a large adsorbed molecule, far too high.", "search": "Paths were searched with the potential PET-MAD (PET-MAD-S 1.6, learned from r²SCAN without spin), with D3(BJ) added. From 2 choices of reacting atoms it relaxed 139 poses with the bonds half made, tried to climb from 24 of them to saddles, and drove the bonds from 10 other starts, and found 16 paths, repeats included. 4 of the lowest paths were then tried in DFT. The record gives one that runs downhill from the gas if there is one, and otherwise the lowest, preferring those without side reactions. Each saddle has a negative curvature in DFT, and was followed down on both sides. A lower path, or another reaction altogether, may exist. Any barrier between the gas and the path's start wasn't searched for in DFT.", "zero_point_terms": "They are harmonic, from the vibrations of 14 atoms at and around the reacting bonds, with all the others held. Each is for r²SCAN+rVV10's own states, and needn't suit a method whose value is between others.", "warnings": "The optimiser's points go through the program's interface for dynamics, which can warn of a trajectory's energy whenever the search jumps to an unrelated structure. A real change of electronic state at a given structure shows against its single point, and is then listed as a doubt."}, "known_errors": ["This sort of step missed our check against measurements. Against 3 measured activation energies of hydrides' and HCl's sticking on Si(001) and Ge(001), with zero-point terms added and the lowest of our mechanisms for each, r²SCAN+rVV10 was off by 0.33 eV on average (98% of their mean size), and too low in each. On the same structures the error was 0.26 eV (77%) in HSE06-D3(BJ), 0.21 eV (62%) in rev-vdW-DF2, 0.19 eV (57%) in RPBE. An apparent activation energy of sticking is only a rough measure of the saddle's energy from the gas.", "In 94 random steps of this kind, a second search with two to four times the tries found a path more than 0.1 eV lower, or one with no barrier, in 6, where barriers averaged 1.0 eV. Six slower ones hadn't ended, and neither search can find a mechanism that wasn't among its routes.", "On our structures, mostly of non-metals, VASP's single points repeated 133 of r²SCAN+rVV10's barriers to 0.008 eV on average (1% of their mean size), and 159 reaction energies to 0.012 eV (1%). A finer k-mesh moved such values by under 0.01 eV on average (under 1%), and by 0.17 eV at most.", "Energies are electronic ones, extrapolated to no smearing, with no zero-point, thermal or entropy terms and no spin–orbit coupling. They hold for this slab and coverage, and the slab's size wasn't varied for this case."], "reacting_bonds": {"site_and_mechanism": "SiH₃ goes to a surface Si atom and SiH₃ to the other", "bonds_to_form": ["Si158–Si11", "Si159–Si12"], "bonds_to_break": ["Si158–Si159"]}, "outcome": "One saddle was found on the path.", "values": [{"quantity": "barrier", "definition": "The energy of the saddle less that of the path's start.", "eV": {"r²SCAN+rVV10": 0.52, "HSE06-D3(BJ)": 0.58, "rev-vdW-DF2": 0.52, "RPBE": 0.54}, "agreement": "The slab's 3 methods with dispersion span 0.06 eV, or 12% of r²SCAN+rVV10's value.", "zero_point_term_to_add_eV": {"r²SCAN+rVV10": -0.07}}, {"quantity": "saddle's energy from the gas", "definition": "The energy of the saddle less that of the reactants apart. It's negative where the saddle lies below the gas's level.", "eV": {"r²SCAN+rVV10": 0.05, "HSE06-D3(BJ)": -0.07, "rev-vdW-DF2": 0.08, "RPBE": 0.64}, "agreement": "The slab's 3 methods with dispersion disagree on the sign, and span 0.15 eV. RPBE, without dispersion, has the same sign as r²SCAN+rVV10.", "zero_point_term_to_add_eV": {"r²SCAN+rVV10": -0.04}}, {"quantity": "reverse barrier", "definition": "The energy of the saddle less that of the path's end.", "eV": {"r²SCAN+rVV10": 2.75, "HSE06-D3(BJ)": 2.82, "rev-vdW-DF2": 2.59, "RPBE": 2.56}, "agreement": "The slab's 3 methods with dispersion span 0.23 eV, or 8% of r²SCAN+rVV10's value.", "zero_point_term_to_add_eV": {"r²SCAN+rVV10": -0.09}}, {"quantity": "largest rise", "definition": "Each method's own largest rise from one state to a later one, between the reactants and the products, among the states that it calculated. In r²SCAN+rVV10 it's from the path's start to the saddle.", "eV": {"r²SCAN+rVV10": 0.52, "HSE06-D3(BJ)": 0.58, "rev-vdW-DF2": 0.52, "RPBE": 0.64}, "agreement": "The slab's 3 methods with dispersion span 0.06 eV, or 12% of r²SCAN+rVV10's value.", "zero_point_term_to_add_eV": {"r²SCAN+rVV10": -0.07}}, {"quantity": "adsorption energy", "definition": "The energy of the path's start less that of the reactants apart. It's negative where the gas binds, before it reacts. Only places near the reacting sites were searched.", "eV": {"r²SCAN+rVV10": -0.47, "HSE06-D3(BJ)": -0.65, "rev-vdW-DF2": -0.45, "RPBE": 0.1}, "agreement": "The slab's 3 methods with dispersion agree on the sign, and span 0.20 eV, or 43% of r²SCAN+rVV10's value. RPBE, without dispersion, has the opposite sign to r²SCAN+rVV10.", "zero_point_term_to_add_eV": {"r²SCAN+rVV10": 0.03}}, {"quantity": "reaction energy", "definition": "The energy of the path's end less that of the reactants apart. It's negative where the step releases energy. The product is the minimum in which this path ends, and may not be the lowest.", "eV": {"r²SCAN+rVV10": -2.7, "HSE06-D3(BJ)": -2.89, "rev-vdW-DF2": -2.52, "RPBE": -1.92}, "agreement": "The slab's 3 methods with dispersion agree on the sign, and span 0.37 eV, or 14% of r²SCAN+rVV10's value. RPBE, without dispersion, has the same sign as r²SCAN+rVV10.", "zero_point_term_to_add_eV": {"r²SCAN+rVV10": 0.05}}], "rate_constants": {"about": "log₁₀ of rates in s⁻¹ over one saddle at one site, by harmonic transition-state theory. Each takes its method's energies, and r²SCAN+rVV10's quantum vibrations of the atoms that the zero-point terms cover, with those under 50 cm⁻¹ raised to that. The spread is that of the methods with dispersion. It isn't the whole error, since tunnelling, other paths, anharmonic motion and the other atoms' entropy are left out. None is given where a barrier is too low for the theory, or from a molecule that the method binds by under 3kT. They haven't been checked against measurements, and aren't rates of growth or etching.", "tables": [{"of": "From the gas over the saddle. It's for a free site and an ideal gas at 1 Torr, and holds while adsorbed molecules mostly desorb again. None is given where they would mostly fill the site.", "rates": [{"celsius": 400, "log10_per_second": {"r²SCAN+rVV10": 1.5, "HSE06-D3(BJ)": 2.4, "rev-vdW-DF2": 1.3, "RPBE": -2.9}, "spread_in_decades": 1.1}, {"celsius": 600, "log10_per_second": {"r²SCAN+rVV10": 1.7, "HSE06-D3(BJ)": 2.4, "rev-vdW-DF2": 1.6, "RPBE": -1.7}, "spread_in_decades": 0.8}, {"celsius": 800, "log10_per_second": {"r²SCAN+rVV10": 1.9, "HSE06-D3(BJ)": 2.4, "rev-vdW-DF2": 1.8, "RPBE": -0.9}, "spread_in_decades": 0.6}, {"celsius": 1000, "log10_per_second": {"r²SCAN+rVV10": 2.0, "HSE06-D3(BJ)": 2.5, "rev-vdW-DF2": 1.9, "RPBE": -0.3}, "spread_in_decades": 0.6}]}, {"of": "From the path's start over the saddle. The molecule can desorb instead, so this doesn't rank gases by how readily they react.", "rates": [{"celsius": 400, "log10_per_second": {"r²SCAN+rVV10": 9.2, "HSE06-D3(BJ)": 8.7, "rev-vdW-DF2": 9.1, "RPBE": null}, "spread_in_decades": 0.5}, {"celsius": 600, "log10_per_second": {"r²SCAN+rVV10": 10.0, "HSE06-D3(BJ)": 9.6, "rev-vdW-DF2": 10.0, "RPBE": null}, "spread_in_decades": 0.4}, {"celsius": 800, "log10_per_second": {"r²SCAN+rVV10": 10.5, "HSE06-D3(BJ)": 10.2, "rev-vdW-DF2": 10.5, "RPBE": null}, "spread_in_decades": 0.3}, {"celsius": 1000, "log10_per_second": {"r²SCAN+rVV10": 10.8, "HSE06-D3(BJ)": 10.6, "rev-vdW-DF2": 10.8, "RPBE": null}, "spread_in_decades": 0.2}]}, {"of": "Backwards from the path's end over the saddle.", "rates": [{"celsius": 400, "log10_per_second": {"r²SCAN+rVV10": -7.6, "HSE06-D3(BJ)": -8.1, "rev-vdW-DF2": -6.4, "RPBE": -6.2}, "spread_in_decades": 1.7}, {"celsius": 600, "log10_per_second": {"r²SCAN+rVV10": -3.0, "HSE06-D3(BJ)": -3.4, "rev-vdW-DF2": -2.1, "RPBE": -1.9}, "spread_in_decades": 1.3}, {"celsius": 800, "log10_per_second": {"r²SCAN+rVV10": -0.1, "HSE06-D3(BJ)": -0.4, "rev-vdW-DF2": 0.6, "RPBE": 0.8}, "spread_in_decades": 1.0}, {"celsius": 1000, "log10_per_second": {"r²SCAN+rVV10": 1.9, "HSE06-D3(BJ)": 1.6, "rev-vdW-DF2": 2.5, "RPBE": 2.7}, "spread_in_decades": 0.9}]}]}, "notes": ["HSE06-D3(BJ)'s values are less sure, since the program warned of the surface before the step (dispersion reference change)."], "states": {"about": "All of these are r²SCAN+rVV10's, unless a key names another method. An atom's number is its place in the cell, and a bonded neighbour is any atom within about 1.3 times the sum of the covalent radii, which at a saddle can be a mere contact. Energies count from the surface before the step, with any arriving gas far away. An imaginary wavenumber is from DFT's curvature along a direction that the optimiser's model gave, so its size is a lower limit. Stiff vibrations are the harmonic ones above 1300 cm⁻¹, of the atoms around the reacting bonds alone. Bader's charges are left out where their basins were doubtful, and on a slab with covalent bonds between like atoms, where their signs can mislead. Löwdin's are on another scale, and are too positive by the electrons that their orbitals miss, as their mean shows. A slab's gap and edges are those of the whole thin slab at its k-points, surface states and underside included, so they aren't the material's own. Those points omit Γ, so they can overstate even the slab's gap, and serve only to compare states. Where a molecule has no bound empty level, its LUMO is a state of its box. The dipole is the whole cell's, and is positive where its positive end is on top.", "in_order": [{"state": "the surface before the step", "is": "a minimum", "bonded_neighbours_Å": {"Si11": "Si12 2.29, Si27 2.35, Si23 2.35", "Si12": "Si11 2.29, Si24 2.37, Si28 2.37"}, "loewdin_charges_e": {"Si11": 0.2, "Si12": -0.13, "mean of all atoms": 0.04}, "gap_eV": {"r²SCAN+rVV10": 1.12, "HSE06-D3(BJ)": 1.5}, "band_edges_from_the_vacuum_eV": {"r²SCAN+rVV10": {"highest_filled": -5.17, "lowest_empty": -4.05}, "HSE06-D3(BJ)": {"highest_filled": -5.35, "lowest_empty": -3.85}}, "dipole_e_Å": 0.07}, {"state": "the arriving gas", "is": "a molecule of Si₂H₆", "lengths_Å": {"Si158–Si159": 2.34}, "stiff_vibrations_per_cm": [2209, 2214, 2215, 2216, 2224, 2225], "bonded_neighbours_Å": {"Si158": "H163 1.48, H164 1.48, H165 1.48, Si159 2.34", "Si159": "H162 1.48, H161 1.48, H160 1.48, Si158 2.34"}, "loewdin_charges_e": {"Si158": 0.4, "Si159": 0.4, "mean of all atoms": 0.05}, "homo_lumo_gap_eV": {"r²SCAN+rVV10": 7.19, "HSE06-D3(BJ)": 7.45}}, {"state": "the path's start", "is": "a minimum", "energy_eV": -0.47, "lengths_Å": {"Si158–Si11": 2.96, "Si159–Si12": 3.72, "Si158–Si159": 2.34}, "stiff_vibrations_per_cm": [1767, 2184, 2194, 2245, 2255, 2261], "bonded_neighbours_Å": {"Si11": "H163 1.77, Si27 2.37, Si12 2.37, Si23 2.37", "Si12": "Si11 2.37, Si24 2.39, Si28 2.39", "Si158": "H165 1.48, H164 1.49, H163 1.57, Si159 2.34", "Si159": "H162 1.48, H160 1.48, H161 1.49, Si158 2.34"}, "loewdin_charges_e": {"Si11": 0.24, "Si12": -0.23, "Si158": 0.49, "Si159": 0.42, "mean of all atoms": 0.04}, "gap_eV": {"r²SCAN+rVV10": 1.51, "HSE06-D3(BJ)": 1.94}, "dipole_e_Å": 0.44, "other_bonds_since_the_reactants": "Si11–H163 formed"}, {"state": "the saddle", "is": "a saddle", "energy_eV": 0.05, "lengths_Å": {"Si158–Si11": 2.93, "Si159–Si12": 2.56, "Si158–Si159": 2.43}, "angles_deg": {"Si159–Si158–Si11": 95, "Si158–Si159–Si12": 82}, "imaginary_wavenumber_per_cm": 217, "stiff_vibrations_per_cm": [1533, 1877, 2025, 2092, 2155, 2206], "bonded_neighbours_Å": {"Si11": "H163 1.65, Si27 2.36, Si23 2.36, Si12 2.38, Si158 2.93", "Si12": "Si24 2.36, Si28 2.36, Si11 2.38, Si159 2.56", "Si158": "H165 1.50, H164 1.51, H163 1.68, Si159 2.43, Si11 2.93", "Si159": "H162 1.49, H160 1.51, H161 1.54, Si158 2.43, Si12 2.56"}, "loewdin_charges_e": {"Si11": 0.2, "Si12": -0.06, "Si158": 0.38, "Si159": 0.38, "mean of all atoms": 0.04}, "gap_eV": {"r²SCAN+rVV10": 1.25, "HSE06-D3(BJ)": 1.67}, "dipole_e_Å": 0.01, "other_bonds_since_the_reactants": "Si11–H163 formed"}, {"state": "the path's end", "is": "a minimum", "energy_eV": -2.7, "lengths_Å": {"Si158–Si11": 2.34, "Si159–Si12": 2.34, "Si158–Si159": 4.11}, "stiff_vibrations_per_cm": [2196, 2199, 2205, 2210, 2211, 2215], "bonded_neighbours_Å": {"Si11": "Si158 2.34, Si23 2.38, Si27 2.38, Si12 2.41", "Si12": "Si159 2.34, Si24 2.36, Si28 2.36, Si11 2.41", "Si158": "H165 1.49, H163 1.49, H164 1.49, Si11 2.34", "Si159": "H162 1.49, H161 1.49, H160 1.49, Si12 2.34"}, "loewdin_charges_e": {"Si11": 0.0, "Si12": 0.01, "Si158": 0.4, "Si159": 0.4, "mean of all atoms": 0.04}, "gap_eV": {"r²SCAN+rVV10": 1.94, "HSE06-D3(BJ)": 2.4}, "dipole_e_Å": 0.13}]}, "structures": {"about": "Positions in Å of the reacting groups and the atoms that hold them, with the vacuum along +z. The slab is periodic in its plane, so two bonded atoms may be printed a cell apart. The minima and saddles are r²SCAN+rVV10's.", "the path's start": "Si11 8.67 7.64 14.70; Si12 10.97 7.68 15.27; Si23 7.85 5.64 13.72; Si24 11.38 5.84 13.80; Si27 7.79 9.62 13.76; Si28 11.40 9.53 13.82; Si158 8.28 8.03 17.61; Si159 9.78 6.54 18.61; H160 11.04 7.25 18.92; H161 9.15 6.08 19.87; H162 10.01 5.38 17.72; H163 7.80 7.44 16.23; H164 6.96 8.14 18.28; H165 8.80 9.38 17.32", "the saddle": "Si11 8.50 7.64 14.79; Si12 10.86 7.68 15.07; Si23 7.84 5.63 13.72; Si24 11.39 5.78 13.77; Si27 7.78 9.63 13.77; Si28 11.42 9.59 13.79; Si158 8.90 7.95 17.67; Si159 11.30 7.51 17.59; H160 12.66 8.11 17.36; H161 11.12 8.10 19.00; H162 11.45 6.05 17.76; H163 7.99 7.44 16.35; H164 7.89 7.76 18.77; H165 8.81 9.41 17.36", "the path's end": "Si11 8.39 7.63 14.98; Si12 10.80 7.68 14.99; Si23 7.85 5.68 13.73; Si24 11.39 5.76 13.76; Si27 7.79 9.59 13.77; Si28 11.41 9.61 13.77; Si158 7.52 7.52 17.15; Si159 11.62 7.74 17.18; H160 13.08 8.06 17.16; H161 10.92 8.80 17.95; H162 11.42 6.44 17.86; H163 7.48 8.87 17.78; H164 6.14 6.97 17.10; H165 8.36 6.63 17.99"}, "run_times": ["relaxations with the learned potential PET-MAD and D3(BJ) (157 atoms): 48 s on 8 vCPUs (AMD EPYC).", "search for the step's paths with the learned potential PET-MAD and D3(BJ) (165 atoms): 3,939 s on 16 vCPUs (Intel Xeon).", "r²SCAN+rVV10 relaxation in our DFT code, with the learned potential PET-MAD choosing the steps, 5 runs (157 to 165 atoms): 48 to 88 s each on 16 vCPUs (AMD EPYC).", "r²SCAN+rVV10 single point in our DFT code, with a search for lower electronic states, 8 runs (157 to 165 atoms): 88 to 279 s each on 16 vCPUs (AMD EPYC, Intel Xeon).", "r²SCAN+rVV10 relaxation of a molecule in our DFT code, with the learned potential PET-MAD choosing the steps (8 atoms): 16 s on 8 vCPUs (AMD EPYC).", "r²SCAN+rVV10 single point of a molecule in our DFT code, with a search for lower electronic states (8 atoms): 25 s on 8 vCPUs (AMD EPYC).", "r²SCAN+rVV10 search for saddles and their ends in our DFT code, with the learned potential PET-MAD choosing the steps (165 atoms): 1,039 s on 16 vCPUs (AMD EPYC).", "rev-vdW-DF2 single point of a molecule in our DFT code, with a search for lower electronic states (8 atoms): 11 s on 8 vCPUs (AMD EPYC).", "RPBE single point of a molecule in our DFT code, with a search for lower electronic states (8 atoms): 6 s on 8 vCPUs (AMD EPYC).", "HSE06-D3(BJ) single point of a molecule in our DFT code, with a search for lower electronic states (8 atoms): 13 s on 8 vCPUs (AMD EPYC).", "rev-vdW-DF2 single point in our DFT code, with a search for lower electronic states (157 atoms): 65 s on 16 vCPUs (AMD EPYC).", "RPBE single point in our DFT code, with a search for lower electronic states (157 atoms): 48 s on 16 vCPUs (AMD EPYC).", "HSE06-D3(BJ) single point in our DFT code, with a search for lower electronic states (157 atoms): 23 s on one H200.", "rev-vdW-DF2 single points on 3 structures in our DFT code, with a search for lower electronic states (165 atoms): 191 s on 16 vCPUs (AMD EPYC).", "RPBE single points on 3 structures in our DFT code, with a search for lower electronic states (165 atoms): 148 s on 16 vCPUs (AMD EPYC).", "HSE06-D3(BJ) single points on 3 structures in our DFT code, with a search for lower electronic states (165 atoms): 60 s on one H200.", "r²SCAN+rVV10 force constants by finite differences in our DFT code, 4 runs (157 to 165 atoms): 476 to 928 s each on 16 vCPUs (AMD EPYC).", "r²SCAN+rVV10 force constants by finite differences in our DFT code (8 atoms): 80 s on 8 vCPUs (AMD EPYC)."]}